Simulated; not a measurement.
{"series": "Core levels of the products of the adsorption of AlMe3 on the bare nonpolar faces of hexagonal semiconductors", "what_changes": "the compound", "about": "These values are gathered from the members' own records, and the series may have further members that aren't given here. A pair of members is compared in the methods that have both. The methods disagree on it if two put it in opposite orders, each by more than any stated margin, and it's otherwise too close to tell if one is within that margin. Signs are counted likewise. A percentage is null where the mean size is within the margin. Agreement between methods doesn't show that they're right.", "quantities": [{"quantity": "Al 2p3/2 binding energy from the clean face's vacuum level, in eV", "methods_and_checks": ["Plane-wave PAW DFT in VASP 6.6.1, as the difference of total energies with and without a core hole, corrected on a surface for the hole's periodic images. Each functional takes the same structure, which r²SCAN+rVV10 in our DFT code relaxed, mostly from a learned potential's proposal. Each element's binding energies are tied to one measured line, so the functionals' agreement on their size shows little, and it's their changes between members that test them. The runs have a frozen core, and on our test molecules r²SCAN's 2p shifts of Al, Si, P and S were on average 6 to 7% larger than all-electron PySCF's, by up to 0.6 eV, and some metals' were off by as large a share or more. A small shift whose initial- and final-state parts nearly cancel can be off by a larger one. A member with unlike atoms of an element gives the sort that its note names. Unless the quantity names an element, that atom can be of another element from one member to the next, as the one that binds comes first. Outside metals each face has its own zero, its vacuum level, so a change of binding energy between faces includes that of their potentials, and spectra wouldn't show it as it stands. Members can differ in their site and coverage, and their own records have the known errors."], "members": [{"member": "bare AlN(10-10)", "note": "2p3/2 of Al in C2H6Al, bonded to 2 C, and to 2 N of the surface; its sort is unchecked against measurements", "r²SCAN": 78.57, "HSE06": 78.49, "PBEsol": 78.46}, {"member": "bare GaN(10-10)", "note": "2p3/2 of Al in CH3Al, bonded to C, and to 2 N and Ga of the surface; its sort is unchecked against measurements", "r²SCAN": 79.22, "HSE06": 79.17, "PBEsol": 79.12}], "agreement": {"margin": 0.1, "all methods": {"on_each_member's_sign": {"agree": 2, "disagree": 0}, "on_each_pair's_order": {"agree": 1, "disagree": 0}}, "HSE06 against r²SCAN": {"on_each_member's_sign": {"agree": 2, "disagree": 0}, "on_each_pair's_order": {"agree": 1, "disagree": 0}, "mean_difference": -0.065, "mean_absolute_difference_as_percent_of_the_mean_size": 0.1, "mean_absolute_difference_in_changes_between_members_as_percent_of_their_mean_size": 4.6}, "PBEsol against r²SCAN": {"on_each_member's_sign": {"agree": 2, "disagree": 0}, "on_each_pair's_order": {"agree": 1, "disagree": 0}, "mean_difference": -0.105, "mean_absolute_difference_as_percent_of_the_mean_size": 0.1, "mean_absolute_difference_in_changes_between_members_as_percent_of_their_mean_size": 1.5}}}, {"quantity": "shift from free AlMe3's Al bonded to 3 C, in eV", "methods_and_checks": ["Plane-wave PAW DFT in VASP 6.6.1, as the difference of total energies with and without a core hole, corrected on a surface for the hole's periodic images. Each functional takes the same structure, which r²SCAN+rVV10 in our DFT code relaxed, mostly from a learned potential's proposal. Each element's binding energies are tied to one measured line, so the functionals' agreement on their size shows little, and it's their changes between members that test them. The runs have a frozen core, and on our test molecules r²SCAN's 2p shifts of Al, Si, P and S were on average 6 to 7% larger than all-electron PySCF's, by up to 0.6 eV, and some metals' were off by as large a share or more. A small shift whose initial- and final-state parts nearly cancel can be off by a larger one. A member with unlike atoms of an element gives the sort that its note names. Unless the quantity names an element, that atom can be of another element from one member to the next, as the one that binds comes first. Outside metals each face has its own zero, its vacuum level, so a change of binding energy between faces includes that of their potentials, and spectra wouldn't show it as it stands. Members can differ in their site and coverage, and their own records have the known errors."], "members": [{"member": "bare AlN(10-10)", "note": "2p3/2 of Al in C2H6Al, bonded to 2 C, and to 2 N of the surface; counted from free AlMe3's Al bonded to 3 C; its sort is unchecked against measurements", "r²SCAN": -0.77, "HSE06": -0.81, "PBEsol": -0.85}, {"member": "bare GaN(10-10)", "note": "2p3/2 of Al in CH3Al, bonded to C, and to 2 N and Ga of the surface; counted from free AlMe3's Al bonded to 3 C; its sort is unchecked against measurements", "r²SCAN": -0.12, "HSE06": -0.13, "PBEsol": -0.2}], "agreement": {"margin": 0.1, "all methods": {"on_each_member's_sign": {"agree": 2, "disagree": 0}, "on_each_pair's_order": {"agree": 1, "disagree": 0}}, "HSE06 against r²SCAN": {"on_each_member's_sign": {"agree": 2, "disagree": 0}, "on_each_pair's_order": {"agree": 1, "disagree": 0}, "mean_difference": -0.025, "mean_absolute_difference_as_percent_of_the_mean_size": 5.6, "mean_absolute_difference_in_changes_between_members_as_percent_of_their_mean_size": 4.6}, "PBEsol against r²SCAN": {"on_each_member's_sign": {"agree": 2, "disagree": 0}, "on_each_pair's_order": {"agree": 1, "disagree": 0}, "mean_difference": -0.08, "mean_absolute_difference_as_percent_of_the_mean_size": 18.0, "mean_absolute_difference_in_changes_between_members_as_percent_of_their_mean_size": 0.0}}}, {"quantity": "C 1s binding energy from the clean face's vacuum level, in eV", "methods_and_checks": ["Plane-wave PAW DFT in VASP 6.6.1, as the difference of total energies with and without a core hole, corrected on a surface for the hole's periodic images. Each functional takes the same structure, which r²SCAN+rVV10 in our DFT code relaxed, mostly from a learned potential's proposal. Each element's binding energies are tied to one measured line, so the functionals' agreement on their size shows little, and it's their changes between members that test them. The runs have a frozen core, and on our test molecules r²SCAN's 2p shifts of Al, Si, P and S were on average 6 to 7% larger than all-electron PySCF's, by up to 0.6 eV, and some metals' were off by as large a share or more. A small shift whose initial- and final-state parts nearly cancel can be off by a larger one. A member with unlike atoms of an element gives the sort that its note names. Unless the quantity names an element, that atom can be of another element from one member to the next, as the one that binds comes first. Outside metals each face has its own zero, its vacuum level, so a change of binding energy between faces includes that of their potentials, and spectra wouldn't show it as it stands. Members can differ in their site and coverage, and their own records have the known errors."], "members": [{"member": "bare AlN(10-10)", "note": "1s of C in CH3, bonded to 3 H, and to Al of the surface; its sort is unchecked against measurements", "r²SCAN": 287.76, "HSE06": 287.76, "PBEsol": 287.89}, {"member": "bare GaN(10-10)", "note": "1s of C in CH3, bonded to 3 H, and to Ga of the surface; its sort is unchecked against measurements", "r²SCAN": 288.4, "HSE06": 288.35, "PBEsol": 288.52}], "agreement": {"margin": 0.1, "all methods": {"on_each_member's_sign": {"agree": 2, "disagree": 0}, "on_each_pair's_order": {"agree": 1, "disagree": 0}}, "HSE06 against r²SCAN": {"on_each_member's_sign": {"agree": 2, "disagree": 0}, "on_each_pair's_order": {"agree": 1, "disagree": 0}, "mean_difference": -0.025, "mean_absolute_difference_as_percent_of_the_mean_size": 0.0, "mean_absolute_difference_in_changes_between_members_as_percent_of_their_mean_size": 7.8}, "PBEsol against r²SCAN": {"on_each_member's_sign": {"agree": 2, "disagree": 0}, "on_each_pair's_order": {"agree": 1, "disagree": 0}, "mean_difference": 0.125, "mean_absolute_difference_as_percent_of_the_mean_size": 0.0, "mean_absolute_difference_in_changes_between_members_as_percent_of_their_mean_size": 1.6}}}, {"quantity": "shift from free AlMe3's C bonded to 3 H and Al, in eV", "methods_and_checks": ["Plane-wave PAW DFT in VASP 6.6.1, as the difference of total energies with and without a core hole, corrected on a surface for the hole's periodic images. Each functional takes the same structure, which r²SCAN+rVV10 in our DFT code relaxed, mostly from a learned potential's proposal. Each element's binding energies are tied to one measured line, so the functionals' agreement on their size shows little, and it's their changes between members that test them. The runs have a frozen core, and on our test molecules r²SCAN's 2p shifts of Al, Si, P and S were on average 6 to 7% larger than all-electron PySCF's, by up to 0.6 eV, and some metals' were off by as large a share or more. A small shift whose initial- and final-state parts nearly cancel can be off by a larger one. A member with unlike atoms of an element gives the sort that its note names. Unless the quantity names an element, that atom can be of another element from one member to the next, as the one that binds comes first. Outside metals each face has its own zero, its vacuum level, so a change of binding energy between faces includes that of their potentials, and spectra wouldn't show it as it stands. Members can differ in their site and coverage, and their own records have the known errors."], "members": [{"member": "bare AlN(10-10)", "note": "1s of C in CH3, bonded to 3 H, and to Al of the surface; counted from free AlMe3's C bonded to 3 H and Al; its sort is unchecked against measurements", "r²SCAN": -1.69, "HSE06": -1.72, "PBEsol": -1.65}, {"member": "bare GaN(10-10)", "note": "1s of C in CH3, bonded to 3 H, and to Ga of the surface; counted from free AlMe3's C bonded to 3 H and Al; its sort is unchecked against measurements", "r²SCAN": -1.05, "HSE06": -1.12, "PBEsol": -1.03}], "agreement": {"margin": 0.1, "all methods": {"on_each_member's_sign": {"agree": 2, "disagree": 0}, "on_each_pair's_order": {"agree": 1, "disagree": 0}}, "HSE06 against r²SCAN": {"on_each_member's_sign": {"agree": 2, "disagree": 0}, "on_each_pair's_order": {"agree": 1, "disagree": 0}, "mean_difference": -0.05, "mean_absolute_difference_as_percent_of_the_mean_size": 3.6, "mean_absolute_difference_in_changes_between_members_as_percent_of_their_mean_size": 6.3}, "PBEsol against r²SCAN": {"on_each_member's_sign": {"agree": 2, "disagree": 0}, "on_each_pair's_order": {"agree": 1, "disagree": 0}, "mean_difference": 0.03, "mean_absolute_difference_as_percent_of_the_mean_size": 2.2, "mean_absolute_difference_in_changes_between_members_as_percent_of_their_mean_size": 3.1}}}, {"quantity": "shift from the substrate's own line, of a surface atom that the species has changed, in eV", "methods_and_checks": ["Plane-wave PAW DFT in VASP 6.6.1, as the difference of total energies with and without a core hole, corrected on a surface for the hole's periodic images. Each functional takes the same structure, which r²SCAN+rVV10 in our DFT code relaxed, mostly from a learned potential's proposal. Each element's binding energies are tied to one measured line, so the functionals' agreement on their size shows little, and it's their changes between members that test them. The runs have a frozen core, and on our test molecules r²SCAN's 2p shifts of Al, Si, P and S were on average 6 to 7% larger than all-electron PySCF's, by up to 0.6 eV, and some metals' were off by as large a share or more. A small shift whose initial- and final-state parts nearly cancel can be off by a larger one. A member with unlike atoms of an element gives the sort that its note names. Unless the quantity names an element, that atom can be of another element from one member to the next, as the one that binds comes first. Outside metals each face has its own zero, its vacuum level, so a change of binding energy between faces includes that of their potentials, and spectra wouldn't show it as it stands. Members can differ in their site and coverage, and their own records have the known errors."], "members": [{"member": "bare AlN(10-10)", "note": "2p3/2 of surface Al bonded to 3 N, and to C of the species; the mean of 1 at -0.08 and 1 at 0.78 in r²SCAN; its sort is unchecked against measurements", "r²SCAN": 0.35, "HSE06": 0.37, "PBEsol": 0.33}, {"member": "bare GaN(10-10)", "note": "2p3/2 of surface Ga bonded to 3 N, and to C of the species; its sort is unchecked against measurements", "r²SCAN": 0.03, "HSE06": 0.03, "PBEsol": 0.03}], "agreement": {"margin": 0.1, "all methods": {"on_each_member's_sign": {"agree": 1, "disagree": 0, "too_close_to_tell": 1}, "on_each_pair's_order": {"agree": 1, "disagree": 0}}, "HSE06 against r²SCAN": {"on_each_member's_sign": {"agree": 1, "disagree": 0, "too_close_to_tell": 1}, "on_each_pair's_order": {"agree": 1, "disagree": 0}, "mean_difference": 0.01, "mean_absolute_difference_as_percent_of_the_mean_size": 5.3, "mean_absolute_difference_in_changes_between_members_as_percent_of_their_mean_size": 6.3}, "PBEsol against r²SCAN": {"on_each_member's_sign": {"agree": 1, "disagree": 0, "too_close_to_tell": 1}, "on_each_pair's_order": {"agree": 1, "disagree": 0}, "mean_difference": -0.01, "mean_absolute_difference_as_percent_of_the_mean_size": 5.3, "mean_absolute_difference_in_changes_between_members_as_percent_of_their_mean_size": 6.2}}}]}